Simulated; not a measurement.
{"conductor": "Ru (hcp)", "boundary": "(30-37)[1-210] symmetric tilt boundary", "disorientation_deg": 76, "series": ["The resistance of grain boundaries in Ru (hcp): symmetric tilt about [1-210]", "The resistance of the (30-37)[1-210] symmetric tilt boundary in hcp conductors"], "method": "Landauer transmission at zero bias between two semi-infinite perfect crystals, from plane-wave PAW DFT in our DFT code, in r²SCAN, PBEsol and LAK (the meta-GGA of Lebeda, Aschebrock and Kümmel), all on one structure. The junction's potential comes from a slab of 219 atoms, with about 15 Å or more of each crystal, k-points that span 38 Å or more, a Gaussian smearing of 0.1 eV and no search for lower electronic states. Each crystal's potential comes from a bulk run of its own. The plane waves fade out smoothly around 450 eV in r²SCAN, 360 eV in PBEsol and 570 eV in LAK. The conductance per area, G, is averaged over the electrons' energies at 300 K, with the atoms at rest, and is summed over 421 inequivalent k-points in r²SCAN, which the program refined. With G₁ and G₂ the perfect crystals' ballistic conductances, the specific resistance is 1/G − (1/G₁ + 1/G₂)/2, a formula that takes the arriving electrons' directions to be randomised. 1 fΩ m² is 10⁻¹⁵ Ω m². In r²SCAN, PBEsol and LAK we left out the program's second self-consistent run, at 300 K and on refined k-points.", "structure_found_by": "The clean boundary is flat, ordered and at 0 K. 841 trials on interatomic potentials, ranked by the learned potential PET-MAD, proposed its forms. r²SCAN relaxed the best in a periodic bicrystal, whose boundaries are about 17 Å apart, and this is the lowest that ended soundly, or the simplest that ties with it. It was then set between two perfect crystals at r²SCAN's lattice, which were held at the offset of that bicrystal's grains, and r²SCAN relaxed the 23 Å between them again, in a slab with about 7 Å or more of each.", "tests": "On 15 ordered grain boundaries in 11 conductors, 25 Å of each crystal in the slab changed the resistance by at most 0.5%. Relaxing a region about 10 Å thicker around each of those boundaries changed its resistance by at most 2%. As a second code, SIESTA with TBtrans repeated 200 of our smaller ordered boundaries in PBEsol, on the same structures and by the same formula. Of those, 95 had a guest, and 183 were drawn at random. It gave no result on 2 more. Our DFT code's whole resistance differed from SIESTA's by a median 1.3%, and by at most 20%.", "lab_check": "This method missed its lab check. As a share of what measured polycrystals show for each boundary crossed, which is itself uncertain by up to twofold, the median resistance of clean coincidence boundaries was about 90% in Al, 20% in Cu and 20% in Ni. Against less certain measurements it was about 50% in Au and 80% in Mo. Aluminium's coherent twin resisted 9 times as much as in its one measurement, in each of two programs. Earlier studies by this method missed too, as real boundaries in bulk metals resisted more than the calculated ones.", "doubts": ["Some of these results are doubtful; see the notes after them."], "results": {"r²SCAN": {"specific_resistance_fOhm_m2": 0.584, "conductance_per_fOhm_m2": 0.8658, "perfect_crystal's_ballistic_conductance_per_fOhm_m2": 1.75, "percent_of_channels_reflected": 50.5, "program's_estimate_of_the_k_sum's_error_in_the_conductance_percent": 0.8}, "PBEsol": {"specific_resistance_fOhm_m2": 0.586, "conductance_per_fOhm_m2": 0.8618, "perfect_crystal's_ballistic_conductance_per_fOhm_m2": 1.74, "percent_of_channels_reflected": 50.5, "program's_estimate_of_the_k_sum's_error_in_the_conductance_percent": 0.8}, "LAK": {"specific_resistance_fOhm_m2": 0.586, "conductance_per_fOhm_m2": 0.8653, "perfect_crystal's_ballistic_conductance_per_fOhm_m2": 1.76, "percent_of_channels_reflected": 50.7, "program's_estimate_of_the_k_sum's_error_in_the_conductance_percent": 0.9}}, "range_across_methods_as_percent_of_their_mean": 0.5, "resistivity_that_one_such_boundary_across_a_line_every_10_nm_would_add_uOhm_cm": {"r²SCAN": 5.84, "PBEsol": 5.86, "LAK": 5.86}, "copper_calculated_likewise": {"boundary": "Σ5 (210)[001] symmetric tilt boundary", "specific_resistance_fOhm_m2": {"r²SCAN": 0.142, "PBEsol": 0.14, "LAK": 0.146}, "this_boundary's_over_that": {"r²SCAN": 4.1, "PBEsol": 4.2, "LAK": 4.0}}, "the_boundary": {"about": "In r²SCAN, for the clean boundary in the periodic bicrystal. A bond joins atoms within 3.24 Å. An atom is disturbed if its neighbours lie, as a root mean square, over a tenth of the shortest bond from their places in either grain.", "lattice_constants_A": [2.704, 2.704, 4.262], "energy_J_m2": 1.574, "excess_volume_A3_per_A2": 0.18, "repeat's_area_A2": 56.2, "the_boundary's_plane_is": "no mirror or glide plane", "disturbed_atoms_per_nm2": 28.5, "net_bonds_missing_per_nm2": 7.1, "shortest_distances_A": {"bicrystal": {"Ru–Ru": 2.44}, "bulk": {"Ru–Ru": 2.64}}}, "its_electrons": {"method": "r²SCAN", "percent_reflected_at_0.15_eV_below_the_Fermi_level_at_it_and_0.15_eV_above": [49, 50, 51], "least_and_most_Bader_charge_e": {"between_the_crystals": {"Ru": [-0.05, 0.04]}, "in_the_lower_crystal": {"Ru": 0.0}}}, "structure": {"repeat_in_the_plane_A": [[2.7041, 0.0, 0.0], [-1.3521, 20.7901, 0.0]], "lower_crystal": {"fills_the_heights_below_A": 5.667, "vectors_A": [[-2.7041, 0.0, 0.0], [-1.352, -20.7901, 0.0], [0.0, -6.3145, 0.4801]], "atoms_A": [["Ru", -0.676, 19.302, 6.268], ["Ru", 0.676, 18.607, 8.428]]}, "atoms_between_A": [["Ru", 0.676, 4.821, 5.794], ["Ru", 0.676, 8.59, 6.047], ["Ru", -0.676, 19.294, 6.273], ["Ru", 0.676, 2.285, 6.513], ["Ru", -0.676, 12.974, 6.75], ["Ru", -0.676, 16.755, 6.98], ["Ru", 2.028, 6.673, 7.242], ["Ru", -0.676, 10.434, 7.478], ["Ru", 2.028, 0.363, 7.697], ["Ru", 2.028, 4.145, 7.939], ["Ru", 0.676, 14.829, 8.168], ["Ru", 0.676, 18.615, 8.409], ["Ru", 0.676, 8.513, 8.691], ["Ru", 0.676, 12.274, 8.91], ["Ru", 0.676, 2.214, 9.136], ["Ru", 0.676, 5.986, 9.412], ["Ru", -0.676, 16.666, 9.609], ["Ru", -0.676, 20.455, 9.861], ["Ru", -0.676, 10.349, 10.144], ["Ru", -0.676, 14.103, 10.324], ["Ru", 2.028, 4.069, 10.584], ["Ru", 2.028, 7.81, 10.876], ["Ru", 0.676, 18.527, 11.036], ["Ru", 2.028, 1.521, 11.281], ["Ru", 0.676, 12.188, 11.574], ["Ru", 0.676, 16.0, 11.75], ["Ru", 0.676, 5.88, 12.088], ["Ru", 0.676, 9.644, 12.312], ["Ru", -0.676, 20.348, 12.493], ["Ru", 0.676, 3.365, 12.727], ["Ru", -0.676, 14.097, 12.884], ["Ru", -0.676, 17.815, 13.213], ["Ru", 2.028, 7.73, 13.544], ["Ru", -0.676, 11.524, 13.839], ["Ru", 2.028, 1.439, 13.888], ["Ru", 2.028, 5.255, 14.302], ["Ru", 0.676, 15.981, 14.437], ["Ru", 0.676, 19.65, 14.61], ["Ru", 0.676, 9.442, 14.921], ["Ru", 0.676, 13.485, 14.94], ["Ru", 0.676, 3.306, 15.302], ["Ru", -0.676, 17.629, 15.897], ["Ru", 0.676, 6.991, 15.933], ["Ru", 0.676, 0.673, 16.001], ["Ru", 0.676, 11.428, 16.341], ["Ru", -0.676, 13.642, 17.199], ["Ru", 0.676, 15.865, 17.281], ["Ru", 0.676, 19.616, 17.28], ["Ru", 2.028, 9.008, 17.272], ["Ru", 2.028, 2.548, 17.284], ["Ru", 2.028, 5.163, 17.293], ["Ru", -0.676, 11.423, 18.453], ["Ru", 0.676, 0.666, 18.566], ["Ru", 0.676, 7.011, 18.633], ["Ru", -0.676, 17.623, 18.678], ["Ru", 0.676, 3.296, 19.269], ["Ru", 0.676, 13.374, 19.488], ["Ru", 0.676, 9.52, 19.577], ["Ru", 0.676, 19.631, 19.946], ["Ru", 0.676, 15.92, 20.108], ["Ru", 2.028, 5.254, 20.245], ["Ru", 2.028, 1.423, 20.677], ["Ru", -0.676, 11.479, 20.945], ["Ru", 2.028, 7.723, 21.004], ["Ru", -0.676, 17.78, 21.338], ["Ru", -0.676, 14.039, 21.617], ["Ru", 0.676, 3.353, 21.838], ["Ru", -0.676, 20.323, 22.064], ["Ru", 0.676, 9.615, 22.273], ["Ru", 0.676, 5.876, 22.456], ["Ru", 0.676, 15.956, 22.79], ["Ru", 0.676, 12.188, 23.057], ["Ru", 2.028, 1.5, 23.279], ["Ru", 0.676, 18.493, 23.509], ["Ru", 2.028, 7.781, 23.694], ["Ru", 2.028, 4.048, 23.978], ["Ru", -0.676, 14.116, 24.241], ["Ru", 2.028, 10.325, 24.445], ["Ru", -0.676, 20.43, 24.698], ["Ru", -0.676, 16.654, 24.946], ["Ru", 0.676, 5.962, 25.15], ["Ru", 0.676, 2.194, 25.423], ["Ru", 0.676, 12.255, 25.672], ["Ru", 0.676, 8.486, 25.879], ["Ru", 0.676, 18.592, 26.148], ["Ru", 0.676, 14.803, 26.391], ["Ru", 2.028, 4.122, 26.626], ["Ru", 2.028, 0.343, 26.862], ["Ru", -0.676, 10.41, 27.091], ["Ru", 2.028, 6.648, 27.324], ["Ru", -0.676, 16.733, 27.576], ["Ru", -0.676, 12.954, 27.818], ["Ru", 0.676, 2.265, 28.049], ["Ru", -0.676, 19.276, 28.292], ["Ru", 0.676, 8.566, 28.521]], "upper_crystal": {"fills_the_heights_above_A": 28.657, "vectors_A": [[2.7041, 0.0, 0.0], [1.352, 20.7901, 0.0], [0.0, 6.3145, 0.4801]], "atoms_A": [["Ru", 2.028, 1.488, 23.256], ["Ru", 0.676, 2.183, 25.416]]}}, "notes_on_the_results": {"doubts": ["In the transmission's longer slab r²SCAN leaves a force of 0.18 eV/Å on a relaxed atom."]}, "run_times": ["r²SCAN relaxation between two leads, in our DFT code (153 atoms): 35 s on one H100.", "r²SCAN transmission in our DFT code (219 atoms): 299 s on one H100.", "PBEsol transmission in our DFT code (219 atoms): 457 s on one H100.", "LAK transmission in our DFT code (219 atoms): 386 s on one H100."]}